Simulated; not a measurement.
{"formula": "Sr2AlTaO6", "space_group": "P4/mmm", "property": "electric field gradients and quadrupole couplings", "method": {"name": "r²SCAN", "program": "dft", "known_error": "In our tests on 74 crystals, 83 quadrupole couplings of various elements lay typically 10% from the measured ones, and within 25% four times in five, though small ones can be far off."}, "notes": ["The gradients are for atoms at rest. Vzz is the tensor's principal value of largest size. A coupling is the size of eQVzz/h, for the isotope's tabulated quadrupole moment Q (Stone, IAEA, INDC(NDS)-0833, 2021). A site's number counts its element's sites in the structure's order.", "Spin–orbit coupling is left out, which can move the gradients at and beside Ta. In our tests it moved some heavy elements' by next to nothing, and Bi's in Bi₂Se₃ by over half.", "The remaining notes are on the crystal's structure and ground state.", "The gap in r²SCAN is typically 20 to 30% too narrow, by our tests."], "values": {"sites": {"Sr": {"Vzz_1e21_V_per_m2": 1.81, "asymmetry": 0.0, "isotope": "87Sr", "quadrupole_coupling_size_MHz": 13.3, "highest_NQR_line_MHz": 2.22}, "Al": {"Vzz_1e21_V_per_m2": 0.5, "asymmetry": 0.0, "Vzz_axis": "along c (towards a neighbouring O)", "isotope": "27Al", "quadrupole_coupling_size_MHz": 1.79, "highest_NQR_line_MHz": 0.537}, "Ta": {"Vzz_1e21_V_per_m2": -10.8, "asymmetry": 0.0, "isotope": "181Ta", "quadrupole_coupling_size_MHz": 826, "highest_NQR_line_MHz": 177}, "O1": {"Vzz_1e21_V_per_m2": -1.49, "asymmetry": 0.43, "isotope": "17O", "quadrupole_coupling_size_MHz": 0.923, "highest_NQR_line_MHz": 0.268}, "O2": {"Vzz_1e21_V_per_m2": 4.98, "asymmetry": 0.02, "isotope": "17O", "quadrupole_coupling_size_MHz": 3.08, "highest_NQR_line_MHz": 0.924}, "O3": {"Vzz_1e21_V_per_m2": 1.43, "asymmetry": 0.0, "isotope": "17O", "quadrupole_coupling_size_MHz": 0.886, "highest_NQR_line_MHz": 0.266}}}, "structure": {"cell": {"a": 3.927, "c": 7.808}, "sites": [["Sr", "2g", 0, 0, 0.2163], ["Al", "1c", 0.5, 0.5, 0], ["Ta", "1d", 0.5, 0.5, 0.5], ["O", "2e", 0, 0.5, 0.5], ["O", "2f", 0, 0.5, 0], ["O", "2h", 0.5, 0.5, 0.2493]], "relaxed_in": "r²SCAN", "starting_structure": "a calculated one from the Alexandria database"}, "ground_state": {"method": "r²SCAN", "program": "dft", "energy_above_hull_meV_per_atom": 59, "magnetic_order": "none"}, "notes_on_the_results": {"notes": ["By Löwdin's projections, Al's p orbital along the axis of Vzz holds 0.44 electrons, and the two across it 0.45 each on average. These counts move charge from anions to cations, so they compare only between sites with like neighbours, and to about 0.03 electron. In our tests an imbalance of under 0.2 electron followed the gradient poorly.", "The remaining notes are on the crystal's structure and ground state.", "The crystal lies 59 meV per atom above another structure of this formula, one from the Materials Project in space group Fm-3m."]}, "run_times": {"this_property": ["r²SCAN single point with electric field gradients (10 atoms, 294 k-points): 8 s on 4 vCPUs (AMD EPYC).", "r²SCAN single point (10 atoms, 294 k-points): 11 s on 4 vCPUs (AMD EPYC).", "Together these used 76 vCPU-seconds."]}}